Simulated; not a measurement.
{"formula": "Zr5Ni2Ir", "space_group": "I4/mcm", "property": "plasma frequency and Fermi velocity", "method": {"name": "r²SCAN", "program": "The DFT code and BoltzTraP2 26.3.1", "known_error": "In our tests on 28 metals, its plasma frequencies missed the measured ones by 13% in the median and were mostly too high, most of all in the magnets Fe and FeSn, at 1.7 and 2.6 times the measured."}, "notes": ["BoltzTraP2 interpolated the bands from 1221 irreducible k-points. The sums over the Fermi surface are at 300 K, without spin–orbit coupling. The plasma frequency is Drude's, unscreened. All electrons are taken to have one mean free path λ, which isn't calculated. Correlations that make electrons heavier are left out."], "values": {"plasma_frequency_eV": 2.1, "rms_fermi_velocity_1e5_m_per_s": 1.71, "resistivity_times_mean_free_path_1e-16_ohm_m2": 21.0, "lowest_plasma_frequency_eV": 1.79, "highest_plasma_frequency_eV": 2.24, "resistivity_times_mean_free_path_along_best_axis_1e-16_ohm_m2": 19.0, "resistivity_times_mean_free_path_along_worst_axis_1e-16_ohm_m2": 26.6}, "structure": {"cell": {"a": 6.542, "c": 13.947}, "sites": [["Zr", "4c", 0, 0, 0], ["Zr", "16l", 0.1707, 0.6707, 0.1496], ["Ni", "8h", 0.372, 0.872, 0], ["Ir", "4a", 0, 0, 0.25]], "relaxed_in": "r²SCAN", "starting_structure": "a calculated one from the Alexandria database"}, "ground_state": {"method": "r²SCAN", "program": "dft", "energy_above_hull_meV_per_atom": 33, "magnetic_order": "none"}, "notes_on_the_results": {"notes": ["The plasma frequency is 2.24 eV in the ab plane and 1.79 along c, with a root mean square of 2.10. On their own k-mesh, these sums have 1.08 states per eV and atom at the Fermi level.", "The resistivity times λ is 19.0 × 10⁻¹⁶ Ω m² in the ab plane and 26.6 along c, with a harmonic mean of 21.0."]}, "run_times": {"this_property": ["r²SCAN single point with band energies, 10 runs (16 atoms, 147 k-points): from 8 s (bands at 30 k-points) to 68 s (bands at 320 k-points) on 16 vCPUs, summing to 6.9 min.", "BoltzTraP2, band interpolation and Boltzmann transport, 5 runs (16 atoms): from 3 s (12 bands, 30 irreducible k-points) to 14 s (13 bands, 1,221 irreducible k-points) on 4 vCPUs (Intel Xeon), summing to 30 s.", "Together these used 1.9 vCPU-hours."]}}